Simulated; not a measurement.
{"formula": "Tl3SrCd2F9", "space_group": "P-3m1", "property": "refractive index and optical absorption", "method": {"name": "r²SCAN by independent particles, moved to HSE06's gap, without excitons, local fields, phonons or spin–orbit coupling", "program": "dft", "known_error": "In our tests on 54 crystals with direct gaps over 1.2 eV, it missed the refractive index measured below the gap by 3% on average, while Abbe numbers were about a quarter too high, and absorption near the edge was often only half the measured."}, "notes": ["The onsets share the error of HSE06's gap. In our tests on ten halides of Tl or Pb, HSE06 without spin–orbit coupling missed the measured gap by 0.3 eV on average, either way.", "In our tests on five halides of Tl or Pb, HSE06's gap with the coupling was 0.4 to 1.0 eV narrower than the measured one.", "The remaining notes are on the crystal's structure and ground state.", "Without spin–orbit coupling, the gap in r²SCAN of a halide of Tl or Pb is typically about 10% too narrow.", "With spin–orbit coupling a gap in r²SCAN is usually too narrow, so it needn't be nearer the real one than the gap without."], "caution": "Some of these results are doubtful; see the notes after them.", "structure": {"cell": {"a": 6.294, "c": 8.096}, "sites": [["Tl", "1a", 0, 0, 0], ["Tl", "2d", "1/3", "2/3", 0.2678], ["Sr", "1b", 0, 0, 0.5], ["Cd", "2d", "1/3", "2/3", 0.8327], ["F", "3e", 0.5, 0, 0], ["F", "6i", 0.163, 0.837, 0.6943]], "relaxed_in": "r²SCAN", "starting_structure": "a calculated one from the Alexandria database"}, "values": {"refractive_index_at_long_wavelengths": 1.7, "electronic_permittivity": 2.9, "refractive_index_at_589_nm": 1.73, "birefringence_at_long_wavelengths": 0.0, "birefringence_at_589_nm": 0.001, "abbe_number": 34, "onset_of_direct_absorption_at_1_per_μm_eV": 5.43, "onset_above_band_gap_eV": 0.06, "onset_of_direct_absorption_at_10_per_μm_eV": 5.59, "direct_absorption_at_589_nm_per_μm": 0, "efficiency_of_an_ideal_solar_cell_0.5_μm_thick_by_direct_absorption_percent": 0.0}, "ground_state": {"method": "r²SCAN", "program": "dft", "energy_above_hull_meV_per_atom": 47, "magnetic_order": "none"}, "notes_on_the_results": {"notes": ["Every transition is moved up by 0.81 eV, which makes the least direct gap 5.43 eV, as in HSE06. The band gap in HSE06 is 5.37 eV, and without phonons nothing is absorbed between the two.", "The transition across r²SCAN's least direct gap, at L, is allowed: its Kane energy 2|p|²/m is 1.43 eV, as a mean over polarisations (1.6 across c and 1.0 along c). Another strong transition lies only 0.11 eV higher, and isn't counted.", "The polarisations' onsets lie close together: their spread, from where one reaches 1 per μm to where all do, is 0.01 eV.", "Up to 12 eV, the mean ε₂, smoothed by 0.1 eV, has peaks of 3.5 at 7.2 eV, 3.3 at 8.4 eV, 3.4 at 9.0 eV and 2.2 at 10.0 eV.", "Spin–orbit coupling, which is left out, narrows the least direct gap by 0.17 eV, and may move the onsets by as much."]}, "run_times": {"this_property": ["HSE06 single point with band energies (15 atoms, 18 k-points, bands at 2 k-points): 15 s on 16 vCPUs (Intel Xeon).", "r²SCAN single point with independent-particle optics (15 atoms, 72 k-points, 136 bands, k·p interpolation between the k-points): 2.1 min on 4 vCPUs (Intel Xeon).", "r²SCAN single point with independent-particle optics (15 atoms, 72 k-points, 1 k-point for the optics, 38 empty bands): 27 s on 4 vCPUs (Intel Xeon).", "Together these used 14 vCPU-minutes."]}}